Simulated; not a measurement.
{"formula": "CuInTe2", "space_group": "R3m", "property": "optical response and colour of a metal", "method": {"name": "r²SCAN+rVV10", "program": "dft", "known_error": "In our tests on 21 metals, its reflectance near 633 nm missed the measured one by 4 percentage points in the median, but by 19 to 28 in copper, TiN and AuAl₂, and in an earlier test by 38 in VN."}, "notes": ["The spectrum is that of independent particles, without local fields or spin–orbit coupling. The free electrons' damping isn't calculated, but taken as 0.1 eV. The transitions between bands are smeared by 0.1 eV, and their lifetimes, which would smooth peaks and dips, are left out.", "A reflectance is a flat surface's at normal incidence, and the colour is that of its mirror reflection in daylight. They and ε are means over polarisations. The film is free-standing and has that mean ε, and the sunlight is AM1.5G. The sphere is far smaller than the wavelength, and a value for a range is a mean over photon energy. The dip is the lowest clear local minimum from 390 to 750 nm, and its place is only rough.", "r²SCAN+rVV10 puts the filled d bands of Cu too high, so any transitions from them begin too low, in a true metal by some tenths of an eV.", "The remaining notes are on the crystal's structure and ground state.", "r²SCAN+rVV10 puts Cu's and Ag's filled d levels too high, so such a compound's gap is typically 0.6 to 1.1 eV too narrow, and can close."], "caution": "Some of these results are doubtful; see the notes after them.", "structure": {"cell": {"a": 4.368, "c": 21.603}, "sites": [["Cu", "3a", 0, 0, 0], ["In", "3a", 0, 0, 0.4813], ["Te", "3a", 0, 0, 0.3551], ["Te", "3a", 0, 0, 0.8771]], "relaxed_in": "r²SCAN+rVV10", "starting_structure": "a calculated one from the Materials Project"}, "values": {"unscreened_plasma_energy_of_free_electrons_eV": null, "polarisation_of_plasmon_and_onset": "none, as they are those of the mean ε", "lowest_plasmon_eV": null, "interband_onset_eV": null, "reflectance_percent": {"450 nm": 35, "550 nm": 32, "633 nm": 31, "650 nm": 31}, "permittivity_at_633_nm": {"ε1": 8.9, "ε2": 5.5}, "dip_in_reflectance": {"wavelength_nm": 620, "reflectance_percent": 31}, "interband_ε2": {"0.5 eV": 3.8, "0.75 eV": 2.6, "1 eV": 3.7, "1.25 eV": 6.3, "1.5 eV": 8.9, "2 eV": 5.4, "3 eV": 9.6, "5 eV": 10}, "colour_CIELAB": {"L*": 63, "a*": 0, "b*": -5, "C*": 5}, "sunlight_absorbed_by_an_opaque_piece_percent": 67, "daylight_through_a_10_nm_film_percent": 51, "width_of_hyperbolic_range_eV": 0.0, "absorption_of_a_small_sphere_in_water_um2_per_um3": {"400 to 700 nm": 7.6, "700 to 1350 nm": 3.2}, "mean_interband_ε2_from_800_to_2500_nm": 4.9}, "ground_state": {"method": "r²SCAN+rVV10", "program": "dft", "energy_above_hull_meV_per_atom": 50, "magnetic_order": "none"}, "notes_on_the_results": {"notes": ["In this method it is a semimetal, whose few free carriers depend on how the Fermi level is smeared. Their plasma energy comes out about 0.7 eV, which is too rough to count as a value, and the plasmon gets none either.", "Up to 8 eV, the mean ε₂ of the transitions between bands has local peaks of 9.1 at 1.5 eV and 14 at 4.5 eV. It is already over 1 at 0.3 eV, the lowest energy that is looked at, so no onset is given.", "At 633 nm, depending on the polarisation, it reflects 28% across c and 36% along c, a contrast of 8 points.", "The absorption of a small sphere of it in water has no strong, clear peak between 0.5 and 5 eV, but rises to 47 μm² per μm³ by 5 eV. The sphere's plasmon needs ε₁ near −3.5 and a small ε₂.", "From 4.67 eV to 5.30 eV, ε₁ is negative for one polarisation and positive for another. But to count as hyperbolic it has to be larger in size than ε₂ in both, and no such range is 0.05 eV wide. Within that stretch it comes nearest at 5.00 eV, where ε is 1.0 + 10i across c and −3.4 + 9.8i along c.", "The remaining notes are on the crystal's structure and ground state.", "The crystal lies 50 meV per atom above another structure of this formula, a measured one (COD 1542207) in space group I-42d."]}, "run_times": {"this_property": ["r²SCAN+rVV10 single point with independent-particle optics (4 atoms, 500 k-points, 66 bands, k·p interpolation between the k-points): 37 s on 4 vCPUs (AMD EPYC)."]}}